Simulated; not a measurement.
{"formula": "Y6Sb5Te", "space_group": "C2/m", "property": "Bader charges", "method": {"name": "r²SCAN+rVV10, with Bader's analysis of the density", "program": "our DFT code", "known_error": "In our tests on over 100 crystals, our DFT code's and VASP's mean charges of an element differed by 0.01 e in the median, and by about 0.3 e at most, in perchlorates, where our DFT code's match a calculation with all the electrons."}, "notes": ["A Bader charge is not an oxidation state: in a salt it's usually smaller, and in an alloy it also counts how the atoms share the space.", "Our own script averages the atoms' charges, and gives any maximum of the density on a bond between two like atoms of a non-metal or metalloid to those atoms.", "Electrons between the atoms, as in an electride, count as an atom's unless the density has a maximum there.", "The values leave out spin–orbit coupling."], "structure": {"cell": {"a": 7.562, "b": 13.111, "c": 7.562, "beta": 109.45}, "sites": [["Y", "4i", 0.2449, 0, 0.7525], ["Y", "8j", 0.2456, 0.1696, 0.2462], ["Sb", "2a", 0, 0, 0], ["Sb", "4g", 0, 0.3356, 0], ["Sb", "4h", 0, 0.1672, 0.5], ["Te", "2d", 0, 0.5, 0.5]], "relaxed_in": "r²SCAN+rVV10", "starting_structure": "a calculated one from the Alexandria database"}, "values": {"mean_charges_e": {"Y": 1.73, "Sb": -1.79, "Te": -1.44}, "mean_basin_volumes_Å3": {"Y": 16.8, "Sb": 42.2, "Te": 41.3}}, "ground_state": {"method": "r²SCAN+rVV10", "program": "our DFT code", "energy_above_hull_meV_per_atom": 0, "magnetic_order": "none"}, "run_times": {"this_property": ["Our DFT code, r²SCAN+rVV10 single point with Bader charges (12 atoms, 294 k-points): 20 s on 16 vCPUs (AMD EPYC)."]}}